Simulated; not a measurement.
{"formula": "Mg15In", "space_group": "P-6m2", "property": "optical response and colour of a metal", "method": {"name": "r²SCAN", "program": "dft", "known_error": "In our tests on 21 metals, its reflectance near 633 nm missed the measured one by 4 percentage points in the median, but by 19 to 28 in copper, TiN and AuAl₂, and in an earlier test by 38 in VN."}, "notes": ["The spectrum is that of independent particles, without local fields or spin–orbit coupling. The free electrons' damping isn't calculated, but taken as 0.1 eV. The transitions between bands are smeared by 0.1 eV, and their lifetimes, which would smooth peaks and dips, are left out.", "A reflectance is a flat surface's at normal incidence, and the colour is that of its mirror reflection in daylight. They and ε are means over polarisations. The film is free-standing and has that mean ε, and the sunlight is AM1.5G. The sphere is far smaller than the wavelength, and a value for a range is a mean over photon energy.", "The lowest plasmon is taken as the first energy at which ε₁ rises through zero with an ε₂ under 2, or under 5 if that zero is sharp. The strongest peak of energy loss can lie far higher. Over 8 eV ε₁ often grazes zero, so the plasmon can be many eV wide, and another zero could have counted. Its energy hasn't been tested against measurement."], "values": {"unscreened_plasma_energy_of_free_electrons_eV": 5.99, "polarisation_of_plasmon_and_onset": "none, as they are those of the mean ε", "lowest_plasmon_eV": 11.01, "interband_onset_eV": null, "reflectance_percent": {"450 nm": 91, "550 nm": 90, "633 nm": 90, "650 nm": 90}, "permittivity_at_633_nm": {"ε1": -33, "ε2": 11}, "interband_ε2": {"0.5 eV": 154, "0.75 eV": 111, "1 eV": 88, "1.25 eV": 49, "1.5 eV": 25, "2 eV": 9.4, "3 eV": 2.5, "5 eV": 0.47}, "plasmonic_quality_−ε1/ε2_at_633_nm": 3.1, "colour_CIELAB": {"L*": 96, "a*": 0, "b*": 0, "C*": 0}, "sunlight_absorbed_by_an_opaque_piece_percent": 11, "daylight_through_a_10_nm_film_percent": 22, "width_of_hyperbolic_range_eV": 0.0, "absorption_of_a_small_sphere_in_water_um2_per_um3": {"400 to 700 nm": 4.5, "700 to 1350 nm": 1.1}, "mean_interband_ε2_from_800_to_2500_nm": 81}, "structure": {"cell": {"a": 6.36, "c": 10.282}, "sites": [["Mg", "1a", 0, 0, 0], ["Mg", "2h", "1/3", "2/3", 0.2484], ["Mg", "3j", 0.5005, 0.4995, 0], ["Mg", "3k", 0.4989, 0.5011, 0.5], ["Mg", "6n", 0.8329, 0.1671, 0.2506], ["In", "1b", 0, 0, 0.5]], "relaxed_in": "r²SCAN", "starting_structure": "a calculated one, made by putting other elements into a structure from the Materials Project or the Crystallography Open Database and relaxing it with the learned potential PET-OMat"}, "ground_state": {"method": "r²SCAN", "program": "dft", "energy_above_hull_meV_per_atom": 3, "magnetic_order": "none"}, "notes_on_the_results": {"notes": ["With the transitions between bands, the lowest plasmon lies at 11.01 eV, where the mean ε₁ rises through zero and ε₂, with the free electrons' part, is 0.06.", "The mean ε₂ of the transitions between bands is already over 1 at 0.3 eV, the lowest energy that is looked at, so no onset is given. But it falls under 1 higher up. Counting only energies below 5 eV, it stays there longest from 4.04 eV, and that stretch lasts up to 20 eV, as far as is looked. A clear window, in which it stays under 1 just above the plasmon, is looked for only where the plasmon lies under 5 eV.", "The absorption of a small sphere of it in water has no strong, clear peak between 0.5 and 5 eV, but rises to 392 μm² per μm³ by 5 eV. The sphere's plasmon needs ε₁ near −3.5 and a small ε₂."]}, "run_times": {"this_property": ["r²SCAN single point with independent-particle optics (16 atoms, 245 k-points, 189 bands, k·p interpolation between the k-points): 2.6 min on 4 vCPUs (AMD EPYC)."]}}